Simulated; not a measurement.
{"formula": "Sr8GaSn2", "space_group": "C2/m", "property": "orbital make-up of the electronic states", "method": {"name": "r²SCAN, with Löwdin's projections of the states", "program": "our DFT code", "known_error": "In our tests on 61 crystals, our DFT code and VASP agreed within 0.05 eV on a centre and 1 point on a share nine times in ten, but another choice of orbitals often changes a share by 10 to 60% of itself, and typically moves a centre by 0.1 eV, or by 0.3 for an early metal's d and 0.7 for a metal's p."}, "notes": ["Our DFT code projects the states on free atoms' orbitals, made orthogonal by Löwdin's method, and our own script averages over energy, so counts and shares are approximate.", "A shell's centre is the mean energy of the middle 80% of its filled states, over all its element's atoms, and its marks are the means around their 10% and 90% points. Its count includes its share of the bonds, so a formally empty shell has one too.", "Energies are from the Fermi level, and states are counted down to −17 eV. A shell may have gaps between its marks, so its centre is a mean and needn't be a level. Weight in a distant band can pull a mark far out, and the centre too.", "Densities of states are of both spins, and are converged to about 5%, except beside narrow peaks and in dips. Those at the Fermi level are averaged over about 0.1 eV, so beside a steep edge they take in its tail.", "The rest of the states lies in shells that aren't named, such as most elements' outer s, or in no orbital, as between the atoms. Most metals' empty p shells aren't projected on, so their neighbours' counts and shares take in part of that weight.", "The empty d shell of Sr is projected on for the shares, and not for the counts.", "The d shell of Sr is wide enough to take in part of the neighbours' states, so its weight at the Fermi level can be too high.", "These states are calculated without spin–orbit coupling, which would split Sn 5p."], "caution": "The crystal's structure or ground state is in some doubt; see the notes after the results.", "values": {"filled_shells": {"Ga 4s": {"electrons_per_atom": 1.7, "centre_eV": -5.72, "lower_mark_eV": -6.0, "upper_mark_eV": -3.8}, "Ga 4p": {"electrons_per_atom": 3.5, "centre_eV": -1.03, "lower_mark_eV": -2.1, "upper_mark_eV": -0.4}, "Sn 5s": {"electrons_per_atom": 1.7, "centre_eV": -7.09, "lower_mark_eV": -7.3, "upper_mark_eV": -5.8}, "Sn 5p": {"electrons_per_atom": 4.4, "centre_eV": -1.66, "lower_mark_eV": -2.6, "upper_mark_eV": -0.9}}, "states_at_the_fermi_level_per_eV_per_atom": 0.38, "mean_states_per_eV_per_atom_in_ranges_from_the_fermi_level": {"−1.5 to 0 eV": 0.7, "−0.3 to 0 eV": 0.42, "0 to 0.3 eV": 0.37, "0 to 1.5 eV": 0.91}, "shares_at_the_fermi_level_percent": {"Sr 4d": 71, "Ga 4p": 6, "Sn 5p": 5, "Sn 5s": 1, "Ga 4s": 1, "the rest": 17}, "states_at_the_fermi_level_per_eV_per_atom_of_its_element": {"Sr 4d": 0.37, "Ga 4s": 0.025, "Ga 4p": 0.24, "Sn 5s": 0.014, "Sn 5p": 0.098}}, "structure": {"cell": {"a": 20.923, "b": 5.62, "c": 7.717, "beta": 104.46}, "sites": [["Sr", "4i", 0.0913, 0, 0.4389], ["Sr", "4i", 0.158, 0, 0.9638], ["Sr", "4i", 0.2884, 0, 0.6914], ["Sr", "4i", 0.4689, 0, 0.2025], ["Ga", "2a", 0, 0, 0], ["Sn", "4i", 0.3113, 0, 0.2759]], "relaxed_in": "r²SCAN", "starting_structure": "a calculated one from the Alexandria database"}, "ground_state": {"method": "r²SCAN", "program": "our DFT code", "energy_above_hull_meV_per_atom": 56, "magnetic_order": "antiferromagnetic", "kind_of_order_is_decided_in_this_method": false}, "notes_on_the_results": {"notes": ["Within 1.5 eV of the Fermi level the density of states, per eV and atom and averaged over about 0.1 eV, is highest (1.29) at the upper end of that range. Within 1.5 eV of the Fermi level it is lowest (0.35) at −0.10 eV.", "The remaining notes are on the crystal's structure and ground state.", "The magnetic order is undecided, since the lowest states are too close to rank with confidence. DFT often gives a metal weak moments that the real one lacks, so this one's may not be real."]}, "run_times": {"this_property": ["Our DFT code, r²SCAN single point with density of states, 2 runs (22 atoms, 105 k-points, 432-point k-mesh for the density of states, spin-polarised): 8.4 to 9.1 min each on 16 vCPUs (AMD EPYC).", "Of these, the runs added for the analysis of the shells (methods run: r²SCAN) used 2.2 vCPU-hours.", "Of these, the runs added for the analysis of the Fermi level (methods run: r²SCAN) used 2.4 vCPU-hours.", "A calculation may also rest on runs that weren't added for it."]}}